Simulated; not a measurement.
{"film": "Pt", "face": "Pt(111)", "precursor": "Pt(CH3)2(cod)", "co_reactants": ["O2", "CH3OH"], "abbreviations": {"cod": "1,5-cyclooctadiene, C8H12"}, "about": "A calculated cycle of thermal atomic layer deposition (ALD), in growth on one face of the film itself, so it says nothing of nucleation on another material. Its values are calculated, and use a measurement only where they say so. The precursor and the process may never have been tried, and volatility wasn't calculated. * marks an adsorbed species, (g) a gas and (s) a solid. Formulas show which atoms are joined, and no multiple bonds.", "caveat": "In rev-vdW-DF2's tests of this slab with Cl, CO and an adatom, a finer k-mesh than the energies' moved an energy of adsorption by up to 0.02 eV (1.5%), a wider cell (where the site was the same) by 0.03 eV (1.7%), and more held layers by 0.04 eV (2.7%), where the percentages are of those energies' mean size.", "series": ["Thermal ALD on Pt(111) with O2 and then CH3OH, in which the metal's precursor changes", "Thermal ALD on Pt(111) from Pt(CH3)2(cod), in which the co-reactant changes", "Thermal ALD from Pt(CH3)2(cod) and O2 and then CH3OH, in which the film or its face changes"], "conditions": "Pt(CH3)2(cod) at 10 Pa for 2 s, then O2 at 100 Pa for 10 s, then CH3OH at 100 Pa for 10 s, each followed by 5 s in vacuum.", "method": {"slab": "The slab was cut from the crystal at rev-vdW-DF2's lattice (a = 3.954 Å), and is 6.8 Å thick, with its lowest 50% of atoms held.", "dft": "Plane-wave PAW DFT in our DFT code. Each adsorbed fragment and each step was calculated alone on a slab about 11 to 14 Å wide. Learned potentials proposed poses and paths, and rev-vdW-DF2 gave the structures and the adsorbates' harmonic vibrations. r²SCAN+rVV10, optB88-vdW and RPBE are single points on those. optB88-vdW is close kin to rev-vdW-DF2, so their agreement shows little. RPBE has no dispersion, and can leave a molecule unbound on those structures, which acts as a false barrier to its landing, so its kinetics means little for bulky precursors.", "network": "The steps were listed by rule: the loss of each ligand, the scissions of small fragments, chosen transfers of H and of ligands, and the ways to volatile products. A step outside that list may be faster. A metal complex or silane that any of our cycles doses is taken only in the pose in which it lands, even where a step makes it on the face. Some have a form that is lower by 0.2 to about 2 eV, so such a step can be far too slow. A larger ligand breaks down only by the one or two routes that a rough search with the learned potential PET-MAD found easiest, and takes H in one order. That choice matters: for one Ru precursor, adding other cycles' carbon fragments cut the growth 7 to 600 times, and the precursor's own deposition thousands of times.", "rates": "Harmonic transition-state theory, on the adsorbates' own modes less a saddle's lowest, with those under 50 cm⁻¹ raised to that, and ideal gases with their full entropy. There's no tunnelling, and equivalent paths count once. Diffusion and a molecule's landing in its adsorbed state are assumed to have no barrier. An atom joins or leaves a solid, with no barrier, as a bare adatom. On a flat face a lone one usually lies well above the solid, so the last ligand may leave more easily at a real step or island. A metal atom can also do so with one of the face's O, as at a kink, and in a further run with one halogen. Either can give etching, which may or may not be real. Where DFT's layers of a compound film's own elements, or of Al or Zn, gather into islands, atoms also pass straight between those and the solids, which can speed etching as well as growth, though a step's values are a lone adatom's. Other atoms first have to leave theirs.", "simulation": "Our own mean-field rate equations, with 15 sites a nm² and nothing fitted to measurements, ran from the clean face for up to 100 cycles. Residues can go on building up for thousands, so even a growth that isn't marked as still changing may later fall, or stop. By-products never return, one with a metal, Si or B but no C or H leaves no faster than its vapour pressure in that functional allows (where it isn't also a reactant, and the calculated solids and 100 Pa of O2 can make it up; RPBE's is often many powers of ten above the others', and can give false etching), and the face keeps its structure. In a cycle, residues stay on top and block the face, and a solid that their chemical potentials favour is only noted. The precursor was also run by itself, on the steps that all its cycles on this face share, and once more with its metal's carbides, nitrides, oxides and phosphides free to grow and one atomic layer of the film within reach. Any carbon of its own can also become graphite, with no barrier, in a third such run, and in no other. In those three its own O, and its N except on a nitride, are crowded as its other fragments are. No other solid has a surface of its own, so the model can miss the growth of an oxide that ends a real window. The cycles ended sooner only where they repeated exactly, or were very slow to integrate. Any others are marked as still changing if their deposit varied by over 5% plus 0.005 atoms a nm² in the last 30, unless they swing. A swing's mean can depend on the time steps. Bare foreign adatoms that are under 1e-20 a site name no solid, unless the face also holds islands of them, or bare carbon chains.", "crowding": "A fragment's binding weakens as in DFT's layers of it, or of one with the same two or more atoms other than H, and steeply beyond the densest, which a small cell can make too sharp for a large ligand. Any other, and NH3, is raised by the layer's spreading pressure times its van der Waals footprint, and if it's volatile by at most its binding. Any attraction in DFT's layers is left out, unless single atoms gather into islands. A gas with a calculated vapour pressure counts as volatile above 1e-4 Pa, a sharp switch that can itself start or stop the growth. Only this cycle's own layers lend their curves, so another cycle on this face may crowd the same fragment differently. A molecule that may lie on top of the layer takes almost no room, so one that evaporates slowly can pile up past a layer. A metal complex's saddle is raised as its reactants are, and any other by the mean of its two sides. There are no hydrogen bonds between unlike species, so NH3 and H2O are hindered too much. In 5678 of our rev-vdW-DF2 calculations of a fragment or a saddle in a layer of another, made after this rule was chosen, the mean rise was 0.52 eV, and 0.80 eV by this rule, whose mean error was 0.50 eV (77% of the rises' mean size). 40% of those layers were of O, CO, Cl or F, and 75% on pure metals. A full layer can jam, since a step's products need their whole size in it, which can give a false lack of growth. Growth can be very sensitive to those sizes: making one residue 7% smaller cut one cycle's a hundredfold, and giving fragments that differ only in H their own sizes, in place of one, moved some onsets by over 200 K, in several functionals alike. The model also assumes that H crowds only H, that bare metal atoms crowd only each other, that a co-reactant's own O, N, halogen, Si, B, Al or Zn species crowd only each other (but for O beside a halide or oxide precursor), and that all the rest crowd each other. In DFT's layers those groups do crowd each other. The assumption stands in for a real layer's defects and for reactions on top of it, so the groups' amounts can add up to more than a real face holds. One further run has a single group. Where a layer was calculated in two cells, and its lone fragment binds more strongly in the wider one than in the narrower, that gain is left out, as is any smaller repulsion."}, "checks_against_measurements": ["This model missed our pass mark against published processes (70% of each outcome right, and temperatures within 50 K, better than guessing their median and 75% in order). So did an earlier version, whose cases guided its changes. It ran at its own doses, on flat faces, and is fitted to no case, but wasn't built blind to any. Growth counted, self-limited or not, at any temperature that the paper tried, unless one foreign solid stayed favoured. The figures are rev-vdW-DF2's. Its new cases are too few for a pass. Of 6 processes that grew the metal, it grew it in 3, but all of those are just old cases with one more dose. In 6 that grew an oxide or a nitride, it grew no metal, but nothing else either. For 7 precursors, its temperatures of decomposition were a mean 219 K from the published ones (42% of the absolute temperature; +162 K with its sign), or 120 K (23%; +40 K) if their carbon can become graphite, against 85 K for guessing their median. Many of the published ones are only upper bounds, and one is disputed. On the old cases, which are no test of the changes, it grew the metal in 19 of the 24 that did (RPBE in 4, and rev-vdW-DF2 in 2 if every adsorbate crowds every other), and wrongly in 3 of the 11 that didn't. It was off by 78 K (16%; +58 K) in 18 lowest reported temperatures of growth, against 47 K for guessing, and by 267 K (50%; +255 K) in 8 of decomposition, or 126 K (24%; +37 K) with graphite, against 86 K. Temperatures outside 50 to 650 °C count as those ends, and without graphite 9 of the 15 precursors didn't decompose below 650 °C. Most of the processes that grew the metal burn the ligands of Ru, Rh or Ir, and none confirms the model's growth from a chloride, or of a silicide or an aluminide.", "The model also missed our pass mark on published processes for Co, Cu, Ni, Pt, W and four nitrides, with no silicide or aluminide among them. They were listed beforehand, but the model was then changed after runs on closely related cycles, and a few weren't calculated. In rev-vdW-DF2 it grew the metal in 13 of 15 that did (7 if every adsorbate crowds every other, and 4 in RPBE), though two of those were only a Cu precursor's own decomposition. The count stayed at 13 until more of nitrogen's steps were added, which made it 14, but that came after these results had been seen, so the gain is no test. It grew the metal in just 2 of 12 more that had been set aside as poorer tests. It grew a conducting nitride in 2 of 10 that did, and only from 450 °C. Of 28 that gave an oxide, another nitride or nothing, it wrongly grew the conductor in 11 (4 with that crowding), and nothing in 14. With O₂ or O₃ as the only co-reactant, all 12 processes of Co, Cu, Ni and W really gave oxides, but it gave the metal in 7. It was off by a mean 122 K (23% of the absolute temperature; +89 K with its sign) in 11 lowest reported temperatures of growth, most of all on the nitrides, against 79 K for guessing their median. In 11 temperatures of decomposition, many only bounds and none on Cu or Ni, it was off by 264 K (51%; +264 K), or 135 K (26%; +84 K) with graphite, against 66 K. Those figures count as 650 °C the 2 that didn't grow below that, and the 7 that didn't decompose (1 with graphite).", "Against the tabulated enthalpies of 26 whole reactions of 12 precursors (halides, carbonyls and RuO₄), for each molecule of precursor, the mean absolute error was 1.57 eV (47% of the mean size) in rev-vdW-DF2, 1.59 (47%) in r²SCAN+rVV10, 1.94 (57%) in optB88-vdW and 1.76 (52%) in RPBE. Every one was too far uphill in every method, so the methods' spread doesn't show this error. VASP repeated three of them in all but RPBE, and was a further 0.05 to 0.36 eV uphill (2% to 13% of the error). In rev-vdW-DF2, 93 differences between them of over 0.3 eV (5.1 on average) were 15% off, and 95% had the right sign. So rev-vdW-DF2 missed our pass mark (0.5 eV and 15%). For 3 that burn two precursors' ligands, the mean absolute error was 5.53 eV (8.9% of the mean size) in rev-vdW-DF2, 4.46 (7.1%) in r²SCAN+rVV10, 5.67 (9.1%) in optB88-vdW and 4.88 (7.8%) in RPBE. So rev-vdW-DF2 missed our pass mark (the same).", "Against 15 barriers of small molecules on Ru, Rh, Ir and NiAl, derived from measurements (three are those of functionals that match molecular beams, one of them RPBE), the mean absolute error was 0.41 eV (46% of the mean size) in rev-vdW-DF2, 0.50 (55%) in r²SCAN+rVV10, 0.35 (39%) in optB88-vdW and 0.16 (18%) in RPBE. On average rev-vdW-DF2 put the 7 from the gas 0.56 eV (77%) too low, the 5 splittings on the surface 0.29 eV (31%) too low and the 3 recombinations 0.28 eV (22%) too high. In rev-vdW-DF2, 29 differences between them of over 0.2 eV (0.87 on average) were 58% off, and 86% had the right sign. So rev-vdW-DF2 missed our pass mark (0.2 eV and 25%, with differences under 50% off and 85% right in sign). RPBE met it. Trends between faces are barely tested. No measured case had a halogen, a precursor or a large ligand, or was on Mo or a silicide.", "Against 9 binding energies of H, O and small molecules on Ru, Rh and Ir, derived from measurements, the mean absolute error was 0.33 eV (29% of the mean size) in rev-vdW-DF2, 0.49 (43%) in r²SCAN+rVV10, 0.33 (29%) in optB88-vdW and 0.29 (25%) in RPBE. In rev-vdW-DF2, all of them were too strong. RPBE's error is mostly that of NH₃ and two alkanes, which it binds too weakly or not at all. In rev-vdW-DF2, 7 differences between them of over 0.2 eV (0.61 on average) were 25% off, and 100% had the right sign. So rev-vdW-DF2 missed our pass mark (0.2 eV and 25%, with differences under 50% off and 85% right in sign). Trends between faces are barely tested. No measured case had a halogen, a precursor or a large ligand, or was on Mo or a compound."], "this_network": {"fragments": 104, "steps": {"with a saddle": 178, "with no saddle on their lowest proposed path": 6, "with an estimated top": 3, "left out for want of a value": 1}, "layers": 11, "left_out": ["CH3OH* → CH3* + OH*"]}, "how_steps_are_given": "Each functional's list is the reaction energy and the barrier (electronic, in eV), and log10 of the rate constant per second at 200, 300 and 400 °C. All are for the bare face, and count from reactants that lie apart, so crowding changes them. A rate is the constant times each reactant's coverage, and a landing's is for one site at its dose's pressure. The bonds and the prefactor are rev-vdW-DF2's, and the prefactor goes with the electronic barrier at 300 °C. The lists of fastest steps rank only scissions, chosen transfers and desorption, and not additions or most other reverse steps, which may be faster.", "cycle": {"simulation": "rev-vdW-DF2's at 325 °C", "outcome": "self-limited growth", "its last cycle's balance for each Pt atom, to two figures, without traces but with side reactions, which an endless supply of gas can make huge": "Pt(CH3)2(cod)(g) + 1800 CH3OH(g) + 10 O2(g) → Pt(s) + 8.1 CO2(g) + 24 HCHO(g) + 0.14 C2H2(g) + 1800 CO(g) + 3600 H2(g) + 0.051 CH4(g) + 3.1 H2O(g)", "route": "One closed route along that cycle's net flows, for one unit of Pt. Others run beside it, so its net reaction needn't be the balance. On balance this route takes up no CH3OH.", "net": {"reaction": "Pt(CH3)2(cod)(g) + 25/4 O2(g) → Pt(s) + 10 CO(g) + 13/2 H2(g) + 5/2 H2O(g)", "electronic energy, and free energy at 200, 300 and 400 °C with each gas at 1 bar, in eV": {"rev-vdW-DF2": [-12.72, -22.59, -24.3, -26.02], "r²SCAN+rVV10": [-11.38, -21.25, -22.97, -24.69], "optB88-vdW": [-13.36, -23.24, -24.95, -26.67], "RPBE": [-13.58, -23.45, -25.16, -26.88]}, "agreement": "The functionals agree on the sign at 300 °C, where they differ by up to 2.19 eV, or 9% of its mean size.", "by_other_methods": {"about": "Enthalpy at 298 K, partly from measurement. The gases and the solid's free atoms are in each method, in Gaussians, with rev-vdW-DF2's vibrations. The atoms condense by their elements' measured enthalpies of sublimation (CRC Handbook, 2000), and a compound forms from its elements in rev-vdW-DF2. It has no spin–orbit coupling, whose lowering of a heavy atom would put deposition further downhill. No rate or simulation uses it. Against the tabulated enthalpies of 12 reductions of gaseous halides and oxides by H₂, the mean absolute error was 0.46 eV (20% of the mean size) in ωB97M-V, 0.55 (23%) in ωB97M(2) and 0.35 (15%) in CCSD(T). So ωB97M-V missed our pass mark (0.5 eV and 15%). On the 26 reactions by which the slabs' methods were checked, the mean absolute error was 0.72 eV (21% of the mean size) in ωB97M-V, 0.85 (25%) in ωB97M(2) and 0.32 (9.4%) in CCSD(T). On the 3 that burn ligands, the mean absolute error was 1.68 eV (2.7% of the mean size) in ωB97M-V, 1.68 (2.7%) in ωB97M(2) and 0.32 (2.1%) in CCSD(T) (on the 1 that gave a value). No scored case had Rh or Ir.", "enthalpy_at_25_°C_eV": {"CCSD(T)": -19.26, "ωB97M-V": -18.58, "ωB97M(2)": -18.26}}}, "doses": [{"dose": "Pt(CH3)2(cod)", "sum": "Pt(CH3)2(cod)(g) → Pt(s) + CCHCHCCCHCHC* + 1/2 CCHCHC* + 13/2 H2(g)", "steps": [{"step": "Pt(CH3)2(cod)(g) → Pt(CH3)2(cod)*", "rev-vdW-DF2": [-2.1, 0.0, 3.6, 3.6, 3.6], "r²SCAN+rVV10": [-2.68, 0.0, 3.6, 3.6, 3.6], "optB88-vdW": [-2.19, 0.0, 3.6, 3.6, 3.6], "RPBE": [0.37, 0.37, -6.4, -5.6, -5.0]}, {"step": "Pt(CH3)2(cod)* → Pt(CH3)(cod)* + CH3*, with no saddle by assumption", "note": "Many starts of Pt(CH3)2(cod)* fell apart as they relaxed on the learned potential PET-MAD, so the simulation lets it split and rejoin with no saddle, beside any path that has one. DFT didn't test that.", "reaction_energy_eV": {"rev-vdW-DF2": -0.61, "r²SCAN+rVV10": -0.64, "optB88-vdW": -0.59, "RPBE": -0.8}}, {"step": "Pt(CH3)(cod)* → Pt(cod)* + CH3*", "rev-vdW-DF2": [-0.84, 0.45, 9.0, 9.8, 10.3], "r²SCAN+rVV10": [-0.84, 0.5, 8.4, 9.3, 9.9], "optB88-vdW": [-0.84, 0.5, 8.4, 9.3, 9.9], "RPBE": [-1.31, 0.34, 10.1, 10.7, 11.1], "bonds_at_the_saddle": "Pt–C 2.28 Å", "log10_prefactor": 13.7}, {"step": "Pt(cod)* → Pt(cyclo[CH2CH2CHCHCH2CHCHCH])* + H*", "rev-vdW-DF2": [0.28, 1.15, 2.6, 4.4, 5.7], "r²SCAN+rVV10": [0.07, 1.18, 2.3, 4.1, 5.5], "optB88-vdW": [0.41, 1.16, 2.5, 4.3, 5.6], "RPBE": [0.87, 1.4, -0.1, 2.2, 3.8], "bonds_at_the_saddle": "C–H 1.60 Å", "log10_prefactor": 14.6}, {"step": "Pt(cyclo[CH2CH2CHCHCH2CHCHCH])* → Pt* + cyclo[CH2CH2CHCHCH2CHCHCH]*", "note": "Its top is the highest of several saddles.", "rev-vdW-DF2": [0.52, 1.34, -1.3, 1.2, 2.9], "r²SCAN+rVV10": [0.38, 1.27, -0.6, 1.7, 3.4], "optB88-vdW": [0.56, 1.37, -1.6, 0.9, 2.7], "RPBE": [0.91, 1.77, -5.9, -2.6, -0.3], "bonds_at_the_saddle": "Pt–C 2.69 Å", "log10_prefactor": 12.9}, {"step": "cyclo[CH2CH2CHCHCH2CHCHCH]* → cyclo[CCHCH2CH2CHCHCH2CH]* + H*", "rev-vdW-DF2": [0.06, 0.66, 7.5, 8.5, 9.2], "r²SCAN+rVV10": [-0.06, 0.6, 8.1, 9.0, 9.7], "optB88-vdW": [0.18, 0.77, 6.2, 7.5, 8.4], "RPBE": [0.16, 0.76, 6.4, 7.6, 8.5], "bonds_at_the_saddle": "C–H 1.58 Å", "log10_prefactor": 14.3}, {"step": "cyclo[CCHCH2CH2CHCHCH2CH]* → cyclo[CCH2CH2CHCCHCH2CH]* + H*", "rev-vdW-DF2": [-0.28, 0.48, 9.1, 9.7, 10.2], "r²SCAN+rVV10": [-0.33, 0.47, 9.2, 9.8, 10.2], "optB88-vdW": [-0.15, 0.62, 7.6, 8.5, 9.1], "RPBE": [-0.09, 0.68, 7.0, 8.0, 8.7], "bonds_at_the_saddle": "C–H 1.50 Å", "log10_prefactor": 13.9}, {"step": "cyclo[CCH2CH2CHCCHCH2CH]* → cyclo[CCHCH2CHCCHCH2CH]* + H*", "rev-vdW-DF2": [-0.07, 0.78, 6.0, 7.3, 8.2], "r²SCAN+rVV10": [-0.17, 0.75, 6.4, 7.6, 8.4], "optB88-vdW": [0.05, 0.9, 4.7, 6.2, 7.3], "RPBE": [0.09, 0.93, 4.4, 5.9, 7.0], "bonds_at_the_saddle": "C–H 1.58 Å", "log10_prefactor": 14.1}, {"step": "cyclo[CCHCH2CHCCHCH2CH]* → cyclo[CCCH2CHCCHCH2CH]* + H*", "rev-vdW-DF2": [0.21, 1.02, 3.6, 5.4, 6.6], "r²SCAN+rVV10": [0.05, 0.94, 4.4, 6.0, 7.1], "optB88-vdW": [0.33, 1.13, 2.4, 4.4, 5.7], "RPBE": [0.33, 1.14, 2.4, 4.3, 5.7], "bonds_at_the_saddle": "C–H 1.51 Å", "log10_prefactor": 14.3}, {"step": "cyclo[CCCH2CHCCHCH2CH]* → cyclo[CCCHCH2CHCCHCH]* + H*", "rev-vdW-DF2": [0.11, 1.05, 3.8, 5.5, 6.7], "r²SCAN+rVV10": [0.0, 1.1, 3.3, 5.0, 6.3], "optB88-vdW": [0.21, 1.07, 3.5, 5.3, 6.5], "RPBE": [0.23, 1.1, 3.2, 5.0, 6.3], "bonds_at_the_saddle": "C–H 1.35 Å", "log10_prefactor": 14.7}, {"step": "cyclo[CCCHCH2CHCCHCH]* → CCHCH2CHCCHCHC*", "rev-vdW-DF2": [-0.67, 1.03, 2.8, 4.7, 6.0], "r²SCAN+rVV10": [-0.81, 1.03, 2.8, 4.7, 6.0], "optB88-vdW": [-0.71, 0.99, 3.2, 5.0, 6.3], "RPBE": [-0.81, 0.97, 3.5, 5.2, 6.5], "bonds_at_the_saddle": "C–C 1.98 Å", "log10_prefactor": 13.7}, {"step": "CCHCH2CHCCHCHC* → CCHCHCHCCHCHC* + H*", "rev-vdW-DF2": [0.18, 1.07, 3.5, 5.3, 6.5], "r²SCAN+rVV10": [0.1, 1.13, 2.9, 4.7, 6.0], "optB88-vdW": [0.25, 1.11, 3.1, 4.9, 6.2], "RPBE": [0.31, 1.17, 2.5, 4.4, 5.7], "bonds_at_the_saddle": "C–H 1.52 Å", "log10_prefactor": 14.7}, {"step": "CCHCHCHCCHCHC* → CCHCHCCCHCHC* + H*", "rev-vdW-DF2": [0.01, 0.72, 7.1, 8.2, 9.0], "r²SCAN+rVV10": [0.04, 0.85, 5.7, 7.0, 8.0], "optB88-vdW": [-0.03, 0.68, 7.5, 8.6, 9.3], "RPBE": [-0.25, 0.49, 9.5, 10.2, 10.7], "bonds_at_the_saddle": "C–H 1.50 Å", "log10_prefactor": 14.5}, {"step": "CH3* → CH2* + H*", "times": "2", "rev-vdW-DF2": [0.09, 0.7, 5.6, 6.7, 7.5], "r²SCAN+rVV10": [-0.02, 0.63, 6.4, 7.3, 8.0], "optB88-vdW": [0.22, 0.83, 4.2, 5.6, 6.5], "RPBE": [0.28, 0.88, 3.7, 5.2, 6.2], "bonds_at_the_saddle": "C–H 1.54 Å", "log10_prefactor": 12.9}, {"step": "CH2* → CH* + H*", "times": "2", "rev-vdW-DF2": [-0.62, 0.18, 12.1, 12.3, 12.4], "r²SCAN+rVV10": [-0.77, 0.08, 13.0, 13.1, 13.1], "optB88-vdW": [-0.5, 0.28, 11.0, 11.3, 11.6], "RPBE": [-0.52, 0.27, 11.2, 11.5, 11.7], "bonds_at_the_saddle": "C–H 1.35 Å", "log10_prefactor": 13.9}, {"step": "CH* → C* + H*", "times": "1/2", "rev-vdW-DF2": [0.46, 1.2, 1.6, 3.6, 5.1], "r²SCAN+rVV10": [0.29, 1.1, 2.6, 4.5, 5.8], "optB88-vdW": [0.55, 1.3, 0.5, 2.8, 4.4], "RPBE": [0.61, 1.36, -0.1, 2.2, 3.9], "bonds_at_the_saddle": "C–H 1.54 Å", "log10_prefactor": 14.2}, {"step": "2 CH* → C2H2*", "times": "1/2", "note": "Its lowest proposed path had no saddle. Any further barrier is the height of a pose on that path over the lowest one.", "rev-vdW-DF2": [0.65, 1.58, -3.9, -0.9, 1.2], "r²SCAN+rVV10": [0.79, 1.68, -5.0, -1.8, 0.4], "optB88-vdW": [0.61, 1.58, -3.9, -0.9, 1.2], "RPBE": [0.66, 1.61, -4.2, -1.2, 0.9], "log10_prefactor": 13.0}, {"step": "C2H2* + C* → CHCHC*", "times": "1/2", "rev-vdW-DF2": [0.11, 1.41, -1.6, 1.0, 2.8], "r²SCAN+rVV10": [0.22, 1.59, -3.5, -0.6, 1.5], "optB88-vdW": [0.08, 1.36, -1.1, 1.4, 3.2], "RPBE": [0.05, 1.35, -0.9, 1.5, 3.3], "bonds_at_the_saddle": "C–C 2.11 Å", "log10_prefactor": 13.4}, {"step": "CHCHC* + CH* → CHCHCHC*", "times": "1/2", "rev-vdW-DF2": [0.14, 1.3, -0.8, 1.6, 3.3], "r²SCAN+rVV10": [0.37, 1.46, -2.4, 0.3, 2.2], "optB88-vdW": [-0.01, 1.34, -1.1, 1.3, 3.1], "RPBE": [-0.04, 1.37, -1.4, 1.1, 2.9], "bonds_at_the_saddle": "C–C 2.03 Å", "log10_prefactor": 13.1}, {"step": "CHCHCHC* → CCHCHC* + H*", "times": "1/2", "rev-vdW-DF2": [-0.17, 0.46, 9.1, 9.7, 10.2], "r²SCAN+rVV10": [-0.39, 0.29, 10.9, 11.2, 11.5], "optB88-vdW": [0.06, 0.71, 6.5, 7.6, 8.4], "RPBE": [0.11, 0.77, 5.8, 7.1, 7.9], "bonds_at_the_saddle": "C–H 1.51 Å", "log10_prefactor": 13.8}, {"step": "2 H* → H2*, with no saddle by assumption", "times": "13/2", "note": "Many starts of H2* fell apart as they relaxed on the learned potential PET-MAD, so the simulation lets it split and rejoin with no saddle, beside any path that has one. DFT didn't test that.", "reaction_energy_eV": {"rev-vdW-DF2": 0.86, "r²SCAN+rVV10": 1.13, "optB88-vdW": 0.69, "RPBE": 0.65}}, {"step": "H2* → H2(g)", "times": "13/2", "rev-vdW-DF2": [0.06, 0.06, 11.6, 11.6, 11.5], "r²SCAN+rVV10": [0.08, 0.08, 11.4, 11.4, 11.3], "optB88-vdW": [0.07, 0.07, 11.5, 11.5, 11.4], "RPBE": [-0.04, 0.0, 12.7, 12.4, 12.3], "log10_prefactor": 12.1}, {"step": "Pt* → Pt(s)", "reaction_energy_eV": {"rev-vdW-DF2": -1.16, "r²SCAN+rVV10": -1.13, "optB88-vdW": -1.11, "RPBE": -1.03}}]}, {"dose": "O2", "sum": "CCHCHCCCHCHC* + 1/2 CCHCHC* + 25/4 O2(g) → 10 CO(g) + 5/2 H2O(g)", "steps": [{"step": "O2(g) → O2*", "times": "25/4", "rev-vdW-DF2": [-0.86, 0.0, 5.2, 5.1, 5.1], "r²SCAN+rVV10": [-0.94, 0.0, 5.2, 5.1, 5.1], "optB88-vdW": [-0.85, 0.0, 5.2, 5.1, 5.1], "RPBE": [-0.02, 0.0, 1.0, 1.2, 1.3]}, {"step": "O2* → 2 O*", "times": "25/4", "rev-vdW-DF2": [-1.83, 0.33, 9.8, 10.4, 10.8], "r²SCAN+rVV10": [-2.08, 0.36, 9.6, 10.2, 10.7], "optB88-vdW": [-1.83, 0.32, 9.9, 10.5, 10.9], "RPBE": [-1.62, 0.35, 9.6, 10.3, 10.7], "bonds_at_the_saddle": "O–O 2.05 Å", "log10_prefactor": 13.4}, {"step": "CCHCHCCCHCHC* + O* → CCHCHC(O)CCHCHC*", "rev-vdW-DF2": [-0.35, 1.03, 2.2, 4.1, 5.4], "r²SCAN+rVV10": [-0.36, 1.21, 0.2, 2.4, 4.0], "optB88-vdW": [-0.18, 1.03, 2.1, 4.0, 5.3], "RPBE": [-0.23, 1.09, 1.5, 3.5, 4.9], "bonds_at_the_saddle": "C–O 2.02 Å", "log10_prefactor": 13.1}, {"step": "CCHCHC(O)CCHCHC* → CCHCHCO* + CCHCHC*", "rev-vdW-DF2": [-0.47, 0.88, 4.1, 5.7, 6.8], "r²SCAN+rVV10": [-0.54, 0.86, 4.4, 5.9, 7.0], "optB88-vdW": [-0.56, 0.94, 3.5, 5.2, 6.4], "RPBE": [-0.71, 0.96, 3.3, 5.1, 6.3], "bonds_at_the_saddle": "C–C 1.97 Å", "log10_prefactor": 13.5}, {"step": "CCHCHCO* → CHCHC* + CO*", "times": "5/2", "rev-vdW-DF2": [-0.48, 0.82, 4.9, 6.4, 7.4], "r²SCAN+rVV10": [-0.74, 0.72, 6.0, 7.2, 8.1], "optB88-vdW": [-0.28, 0.94, 3.6, 5.3, 6.4], "RPBE": [-0.19, 1.04, 2.6, 4.4, 5.7], "bonds_at_the_saddle": "C–C 2.10 Å", "log10_prefactor": 13.6}, {"step": "CCHCHC* + O* → CCHCHCO*", "times": "3/2", "rev-vdW-DF2": [-0.78, 1.65, -3.8, -0.8, 1.4], "r²SCAN+rVV10": [-0.42, 2.03, -7.9, -4.1, -1.5], "optB88-vdW": [-1.03, 1.51, -2.3, 0.4, 2.4], "RPBE": [-1.4, 1.39, -1.1, 1.5, 3.3], "bonds_at_the_saddle": "C–O 1.97 Å", "log10_prefactor": 13.7}, {"step": "CHCHC* + O* → CCHCHO*", "times": "5/2", "rev-vdW-DF2": [-0.84, 1.17, 0.9, 3.1, 4.6], "r²SCAN+rVV10": [-0.65, 1.36, -1.1, 1.4, 3.1], "optB88-vdW": [-0.93, 1.13, 1.3, 3.4, 4.8], "RPBE": [-1.1, 1.12, 1.4, 3.5, 4.9], "bonds_at_the_saddle": "C–O 2.51 Å", "log10_prefactor": 13.3}, {"step": "CCHCHO* → CCHCO* + H*", "times": "5/2", "rev-vdW-DF2": [-0.35, 0.56, 8.8, 9.7, 10.3], "r²SCAN+rVV10": [-0.41, 0.59, 8.6, 9.4, 10.1], "optB88-vdW": [-0.26, 0.64, 8.0, 9.0, 9.7], "RPBE": [-0.38, 0.51, 9.4, 10.2, 10.7], "bonds_at_the_saddle": "C–H 1.50 Å", "log10_prefactor": 14.6}, {"step": "CCHCO* → CHC* + CO*", "times": "5/2", "rev-vdW-DF2": [0.0, 0.87, 5.2, 6.7, 7.8], "r²SCAN+rVV10": [-0.14, 0.86, 5.3, 6.8, 7.9], "optB88-vdW": [0.07, 0.85, 5.3, 6.9, 7.9], "RPBE": [0.09, 0.89, 5.0, 6.6, 7.7], "bonds_at_the_saddle": "C–C 2.21 Å", "log10_prefactor": 14.4}, {"step": "CHC* + O* → CHCO*", "times": "5/2", "rev-vdW-DF2": [-1.59, 1.23, -0.4, 1.9, 3.5], "r²SCAN+rVV10": [-1.31, 1.42, -2.4, 0.3, 2.1], "optB88-vdW": [-1.7, 1.2, -0.1, 2.2, 3.8], "RPBE": [-2.02, 1.18, 0.2, 2.4, 3.9], "bonds_at_the_saddle": "C–O 2.05 Å", "log10_prefactor": 12.8}, {"step": "CHCO* → CO* + CH*", "times": "5/2", "rev-vdW-DF2": [-1.0, 0.75, 6.0, 7.4, 8.3], "r²SCAN+rVV10": [-1.16, 0.69, 6.7, 7.9, 8.8], "optB88-vdW": [-0.95, 0.79, 5.6, 7.0, 8.0], "RPBE": [-0.95, 0.76, 5.9, 7.3, 8.2], "bonds_at_the_saddle": "C–C 1.87 Å", "log10_prefactor": 13.9}, {"step": "CH* → C* + H*", "times": "5/2", "values": "as above"}, {"step": "CO* → CO(g)", "times": "10", "rev-vdW-DF2": [1.92, 1.92, -3.7, -0.2, 2.2], "r²SCAN+rVV10": [2.15, 2.15, -6.1, -2.2, 0.5], "optB88-vdW": [1.82, 1.82, -2.6, 0.7, 2.9], "RPBE": [1.41, 1.41, 1.8, 4.3, 6.0], "log10_prefactor": 16.7}, {"step": "H* + O* → OH*", "times": "15/2", "rev-vdW-DF2": [0.03, 1.01, 2.4, 4.3, 5.7], "r²SCAN+rVV10": [0.15, 1.2, 0.3, 2.6, 4.2], "optB88-vdW": [-0.04, 0.97, 2.8, 4.7, 6.0], "RPBE": [-0.11, 0.94, 3.2, 5.0, 6.2], "bonds_at_the_saddle": "O–H 1.64 Å", "log10_prefactor": 13.2}, {"step": "OH* + C* → COH*", "times": "5/2", "rev-vdW-DF2": [-1.29, 0.71, 5.7, 7.0, 7.9], "r²SCAN+rVV10": [-1.1, 0.84, 4.3, 5.8, 6.9], "optB88-vdW": [-1.31, 0.71, 5.7, 7.0, 8.0], "RPBE": [-1.55, 0.61, 6.8, 7.9, 8.7], "bonds_at_the_saddle": "C–O 2.21 Å", "log10_prefactor": 13.3}, {"step": "COH* → CO* + H*", "times": "5/2", "rev-vdW-DF2": [-0.48, 0.95, 4.2, 5.7, 6.8], "r²SCAN+rVV10": [-0.52, 1.0, 3.7, 5.3, 6.4], "optB88-vdW": [-0.47, 0.98, 3.9, 5.5, 6.6], "RPBE": [-0.48, 1.01, 3.6, 5.2, 6.4], "bonds_at_the_saddle": "O–H 1.31 Å", "log10_prefactor": 14.1}, {"step": "2 OH* → H2O* + O*", "times": "5/2", "rev-vdW-DF2": [-0.62, 0.0, 13.0, 13.1, 13.1], "r²SCAN+rVV10": [-0.6, 0.0, 13.0, 13.1, 13.1], "optB88-vdW": [-0.62, 0.0, 13.0, 13.1, 13.1], "RPBE": [-0.71, 0.0, 13.0, 13.1, 13.1], "bonds_at_the_saddle": "O–H 1.18 Å, H–O 1.24 Å", "log10_prefactor": 13.1}, {"step": "H2O* → H2O(g)", "times": "5/2", "rev-vdW-DF2": [0.4, 0.4, 11.0, 11.5, 11.9], "r²SCAN+rVV10": [0.54, 0.54, 9.5, 10.3, 10.8], "optB88-vdW": [0.41, 0.41, 10.9, 11.5, 11.8], "RPBE": [-0.01, 0.0, 13.0, 13.1, 13.1], "log10_prefactor": 15.1}]}]}, "competing_reactions": {"fastest_steps_of_each_reactant_and_ligand": {"Pt(CH3)2(cod)*": [{"step": "Pt(CH3)2(cod)* → Pt(CH3)(cod)* + CH3*, with no saddle by assumption", "values": "as above"}, {"step": "Pt(CH3)2(cod)* → Pt(CH3)2* + cod*", "note": "Its lowest proposed path only rose, with no saddle, so the barrier is a lower bound for that path.", "rev-vdW-DF2": [-0.49, 0.33, 10.9, 11.5, 11.9], "r²SCAN+rVV10": [-0.6, 0.36, 10.5, 11.2, 11.7], "optB88-vdW": [-0.43, 0.24, 11.9, 12.3, 12.6], "RPBE": [-0.66, 0.02, 13.0, 13.1, 13.1], "log10_prefactor": 14.4}, {"step": "Pt(CH3)2(cod)* → Pt(cyclo[CH2CH2CHCHCH2CHCHCH])(CH3)2* + H*", "rev-vdW-DF2": [-0.47, 0.51, 9.6, 10.4, 11.0], "r²SCAN+rVV10": [-0.65, 0.5, 9.6, 10.4, 11.0], "optB88-vdW": [-0.33, 0.49, 9.8, 10.6, 11.1], "RPBE": [-0.28, 0.45, 10.2, 10.9, 11.4], "bonds_at_the_saddle": "C–H 2.58 Å", "log10_prefactor": 14.9}, {"step": "Pt(CH3)2(cod)* → Pt(CH3)2(cod)(g)", "rev-vdW-DF2": [2.1, 2.1, -3.2, 0.6, 3.3], "r²SCAN+rVV10": [2.68, 2.68, -9.4, -4.5, -1.1], "optB88-vdW": [2.19, 2.19, -4.1, -0.2, 2.6], "RPBE": [-0.37, 0.0, 13.0, 13.1, 13.1], "log10_prefactor": 19.1}], "O2*": [{"step": "O2* → 2 O*", "values": "as above"}, {"step": "O2* → O2(g)", "rev-vdW-DF2": [0.86, 0.86, 8.1, 9.6, 10.6], "r²SCAN+rVV10": [0.94, 0.94, 7.3, 8.9, 10.1], "optB88-vdW": [0.85, 0.85, 8.3, 9.8, 10.8], "RPBE": [0.02, 0.02, 13.0, 13.1, 13.1], "log10_prefactor": 17.2}], "CH3OH*": [{"step": "CH3OH* → CH3OH(g)", "rev-vdW-DF2": [0.57, 0.57, 10.5, 11.4, 11.9], "r²SCAN+rVV10": [0.74, 0.74, 8.7, 9.9, 10.7], "optB88-vdW": [0.61, 0.61, 10.1, 11.1, 11.7], "RPBE": [-0.06, 0.0, 13.0, 13.1, 13.1], "log10_prefactor": 16.4}, {"step": "CH3OH* → CH2OH* + H*", "rev-vdW-DF2": [-0.27, 0.64, 7.4, 8.4, 9.0], "r²SCAN+rVV10": [-0.37, 0.63, 7.5, 8.4, 9.1], "optB88-vdW": [-0.17, 0.73, 6.4, 7.5, 8.3], "RPBE": [-0.14, 0.71, 6.6, 7.7, 8.4], "bonds_at_the_saddle": "C–H 1.53 Å", "log10_prefactor": 13.9}, {"step": "CH3OH* → CH3O* + H*", "rev-vdW-DF2": [0.49, 0.8, 5.3, 6.4, 7.3], "r²SCAN+rVV10": [0.28, 0.82, 5.1, 6.3, 7.2], "optB88-vdW": [0.59, 0.83, 4.9, 6.2, 7.0], "RPBE": [0.85, 0.94, 3.8, 5.3, 6.3], "bonds_at_the_saddle": "O–H 1.64 Å", "log10_prefactor": 13.5}], "CH3*": [{"step": "CH3* → CH2* + H*", "values": "as above"}, {"step": "CH3* + O* → CH2* + OH*", "rev-vdW-DF2": [0.12, 1.46, -2.0, 0.5, 2.2], "r²SCAN+rVV10": [0.13, 1.6, -3.4, -0.7, 1.2], "optB88-vdW": [0.19, 1.54, -2.8, -0.2, 1.6], "RPBE": [0.17, 1.55, -2.8, -0.2, 1.6], "bonds_at_the_saddle": "C–H 1.36 Å, H–O 1.22 Å", "log10_prefactor": 13.3}, {"step": "CH3* → CH3(g)", "rev-vdW-DF2": [2.28, 2.28, -7.2, -3.2, -0.5], "r²SCAN+rVV10": [2.24, 2.24, -6.8, -2.9, -0.2], "optB88-vdW": [2.25, 2.25, -6.9, -3.0, -0.3], "RPBE": [1.75, 1.75, -1.6, 1.4, 3.5], "log10_prefactor": 16.8}], "cod*": [{"step": "cod* → cyclo[CH2CH2CHCHCH2CHCHCH]* + H*", "rev-vdW-DF2": [-0.33, 0.67, 7.5, 8.5, 9.3], "r²SCAN+rVV10": [-0.48, 0.72, 7.1, 8.1, 8.9], "optB88-vdW": [-0.2, 0.68, 7.5, 8.5, 9.2], "RPBE": [-0.11, 0.73, 6.9, 8.1, 8.8], "bonds_at_the_saddle": "C–H 1.53 Å", "log10_prefactor": 14.4}, {"step": "cod* + O* → cyclo[CH2CH2CHCHCH2CHCHCH]* + OH*", "rev-vdW-DF2": [-0.3, 0.98, 3.7, 5.3, 6.5], "r²SCAN+rVV10": [-0.34, 1.02, 3.3, 5.0, 6.2], "optB88-vdW": [-0.24, 0.99, 3.6, 5.2, 6.4], "RPBE": [-0.22, 1.06, 2.8, 4.6, 5.9], "bonds_at_the_saddle": "C–H 1.32 Å, H–O 1.25 Å", "log10_prefactor": 13.9}, {"step": "cod* → cod(g)", "rev-vdW-DF2": [2.21, 2.21, -3.9, 0.2, 3.0], "r²SCAN+rVV10": [2.73, 2.73, -9.4, -4.4, -0.9], "optB88-vdW": [2.14, 2.14, -3.2, 0.8, 3.5], "RPBE": [0.17, 0.17, 13.0, 13.1, 13.1], "log10_prefactor": 19.6}]}, "the_precursor_alone": {"about": "One dose and purge of the precursor on the clean face at 400 °C, in rev-vdW-DF2's simulation.", "gases_given_off_less_taken_up_per_nm2": {"H2(g)": 14, "Pt(CH3)2(cod)(g)": -2.4, "C2H2(g)": 0.18, "cod(g)": 0.14, "CH4(g)": 0.11}, "left_on_each_nm2": {"CCHCHCHCCHCHC*": 2.3, "CCHCHC*": 0.59, "CCHCHCHC*": 0.21, "CHCCHCHC*": 0.19}, "one_of_its_routes": "Pt(CH3)2(cod)(g) → Pt(s) + CCHCHCHCCHCHC* + 1/2 CCHCHC* + 6 H2(g)", "steps": [{"step": "Pt(CH3)2(cod)(g) → Pt(CH3)2(cod)*", "values": "as above"}, {"step": "Pt(CH3)2(cod)* → Pt(CH3)(cod)* + CH3*, with no saddle by assumption", "values": "as above"}, {"step": "Pt(CH3)(cod)* → Pt(cod)* + CH3*", "values": "as above"}, {"step": "Pt(cod)* → Pt(cyclo[CH2CH2CHCHCH2CHCHCH])* + H*", "values": "as above"}, {"step": "Pt(cyclo[CH2CH2CHCHCH2CHCHCH])* → Pt* + cyclo[CH2CH2CHCHCH2CHCHCH]*", "values": "as above"}, {"step": "cyclo[CH2CH2CHCHCH2CHCHCH]* → cyclo[CCHCH2CH2CHCHCH2CH]* + H*", "values": "as above"}, {"step": "cyclo[CCHCH2CH2CHCHCH2CH]* → cyclo[CCH2CH2CHCCHCH2CH]* + H*", "values": "as above"}, {"step": "cyclo[CCH2CH2CHCCHCH2CH]* → cyclo[CCHCH2CHCCHCH2CH]* + H*", "values": "as above"}, {"step": "cyclo[CCHCH2CHCCHCH2CH]* → cyclo[CCCH2CHCCHCH2CH]* + H*", "values": "as above"}, {"step": "cyclo[CCCH2CHCCHCH2CH]* → cyclo[CCCHCH2CHCCHCH]* + H*", "values": "as above"}, {"step": "cyclo[CCCHCH2CHCCHCH]* → CCHCH2CHCCHCHC*", "values": "as above"}, {"step": "CCHCH2CHCCHCHC* → CCHCHCHCCHCHC* + H*", "values": "as above"}, {"step": "CH3* → CH2* + H*", "times": "2", "values": "as above"}, {"step": "CH2* → CH* + H*", "times": "2", "values": "as above"}, {"step": "CH* → C* + H*", "values": "as above"}, {"step": "2 CH* → C2H2*", "times": "1/2", "values": "as above"}, {"step": "C2H2* + C* → CHCHC*", "times": "1/2", "values": "as above"}, {"step": "CHCHC* + C* → CCHCHC*", "times": "1/2", "rev-vdW-DF2": [-0.48, 1.35, -1.1, 1.4, 3.2], "r²SCAN+rVV10": [-0.31, 1.56, -3.3, -0.5, 1.5], "optB88-vdW": [-0.5, 1.33, -0.9, 1.5, 3.3], "RPBE": [-0.54, 1.31, -0.7, 1.7, 3.4], "bonds_at_the_saddle": "C–C 2.19 Å", "log10_prefactor": 13.3}, {"step": "2 H* → H2*, with no saddle by assumption", "times": "6", "values": "as above"}, {"step": "H2* → H2(g)", "times": "6", "values": "as above"}, {"step": "Pt* → Pt(s)", "values": "as above"}]}, "by_thermodynamics": {"about": "Each reactant's most favourable overall reaction by itself or with the film, whatever its rate, among the calculated solids and this network's gases, by rev-vdW-DF2's free energy at 300 °C.", "Pt(CH3)2(cod)": {"reaction": "Pt(CH3)2(cod)(g) → Pt(s) + 11/2 C(s) + 9/2 CH4(g)", "electronic energy, and free energy at 200, 300 and 400 °C with each gas at 1 bar, in eV": {"rev-vdW-DF2": [-4.5, -6.96, -7.41, -7.86], "r²SCAN+rVV10": [-4.66, -7.12, -7.57, -8.02], "optB88-vdW": [-4.57, -7.03, -7.49, -7.93], "RPBE": [-4.2, -6.66, -7.12, -7.56]}, "agreement": "The functionals agree on the sign at 300 °C, where they differ by up to 0.45 eV, or 6% of its mean size."}, "O2": {"reaction": "3/2 Pt(s) + O2(g) → 1/2 Pt3O4(s)", "electronic energy, and free energy at 200, 300 and 400 °C with each gas at 1 bar, in eV": {"rev-vdW-DF2": [-1.89, -0.94, -0.76, -0.57], "r²SCAN+rVV10": [-2.03, -1.09, -0.9, -0.72], "optB88-vdW": [-2.13, -1.19, -1.0, -0.82], "RPBE": [-1.02, -0.08, 0.11, 0.29]}, "agreement": "The functionals disagree on the sign at 300 °C, where they differ by up to 1.11 eV, or 160% of its mean size."}, "CH3OH": {"reaction": "CH3OH(g) → 1/4 CO2(g) + 3/4 CH4(g) + 1/2 H2O(g)", "electronic energy, and free energy at 200, 300 and 400 °C with each gas at 1 bar, in eV": {"rev-vdW-DF2": [-0.68, -0.99, -1.04, -1.09], "r²SCAN+rVV10": [-0.7, -1.01, -1.06, -1.11], "optB88-vdW": [-0.68, -0.99, -1.04, -1.1], "RPBE": [-0.78, -1.09, -1.15, -1.2]}, "agreement": "The functionals agree on the sign at 300 °C, where they differ by up to 0.11 eV, or 10% of its mean size."}}, "decomposition_in_the_gas": {"method": "Single points in Gaussian bases in our DFT code, on PBE0-D3(BJ) structures, for the single steps that a search with the learned potential OrbMol-v2 found likeliest. Saddles have transition-state theory's rates, and bonds that break without one a ceiling, from rejoining at every collision. The rates are for 10 Pa of the vapour in 100 Pa of N2, and are forward ones alone, so less is lost where the products rejoin. Surfaces, chains and routes of several steps aren't counted, and can be far faster. Against 5 measured rates of silanes' and aluminium alkyls' eliminations at high pressure, the rates were off by a mean factor of 18.1 in ωB97M-V, 19.8 in PBE0-D3(BJ) and 86.0 in r²SCAN-D4. As free-energy barriers, in ωB97M-V, 8 differences between them of over 0.2 eV (0.68 on average) were 29% off, and 100% had the right sign. So ωB97M-V missed our pass mark (tenfold, with differences under 50% off and 85% right in sign). No transition metal's rate was checked, nor the slowing at low pressure. These rates aren't in the simulation.", "Pt(CH3)2(cod)": {"fastest_at_400_°C": "Pt(CH3)2(cod) → Pt(CH3)2 + cod", "doubts": ["The total lacks Pt(CH3)2(cod) → Pt(cod) + C2H6, which has no rate but may be faster.", "A cyclic diene can pass its hydrogens to the metal and on to another ligand, or lose them as H2, in several steps, which the total lacks."], "log10 of a ceiling on the calculated channels' forward rate per second at 200, 300 and 400 °C": {"ωB97M-V": [-5.3, -0.9, 2.2], "PBE0-D3(BJ)": [-5.6, -1.1, 2.0], "r²SCAN-D4": [-6.0, -1.4, 1.7], "ωB97M(2)": [-8.2, -3.2, 0.2], "CCSD(T)": [-5.4, -0.9, 2.2]}}, "O2": {"fastest_at_400_°C": "O2 → 2 O", "log10 of a ceiling on the calculated channels' forward rate per second at 200, 300 and 400 °C": {"ωB97M-V": [-48.3, -38.7, -32.0], "PBE0-D3(BJ)": [-49.1, -39.4, -32.5], "r²SCAN-D4": [-51.4, -41.2, -34.1], "ωB97M(2)": [-47.9, -38.4, -31.7], "CCSD(T)": [-45.8, -36.6, -30.2]}}, "CH3OH": {"fastest_at_400_°C": "CH3OH → CH3 + OH", "log10 of a ceiling on the calculated channels' forward rate per second at 200, 300 and 400 °C": {"ωB97M-V": [-27.2, -20.1, -15.0], "PBE0-D3(BJ)": [-26.3, -19.3, -14.4], "r²SCAN-D4": [-24.5, -17.9, -13.2], "ωB97M(2)": [-27.5, -20.3, -15.2], "CCSD(T)": [-26.8, -19.7, -14.8]}}}}, "simulated_growth": {"about": "Simulated every 25 °C. Growth is the metal's atoms a nm² in the last cycle, and counts from 0.15. It's unlimited, as in chemical vapour deposition, if it's over 30 or if a dose of the precursor by itself still deposits over a quarter as much after 200 to 1,900 s of it, on the shared steps, which lack any traps or routes that this cycle's add. That deposit may then still be changing, by tenfold or more. What one reactant deposits otherwise is named at about that share, and etching is a net loss of the metal. Such rates assume an endless supply of gas. Self-limited growth needn't be saturated, since the cycle may clear the residues that stop a reactant by itself. A window is where growth is self-limited, the metal's share of the deposit is within 9 at.% of the film's, the precursor doesn't go on depositing with its residues, and no foreign solid is named. One is named only if it's favoured at the end of every dose (in unlimited growth, of the precursor's), among the elements and the incomplete set of compounds, nearly all binary, that were calculated. The face also has to hold over one atom a nm² of each of its foreign elements, even if only in whole ligands, so a solid may be favoured within a window too. Of several, the one that gains most for each of its atoms is named, though another may be more stable. Where the cycles swing, and no solid passes that test in all of them, one that passes it in over half of them is named. All four functionals put every checked deposition from a halide, a carbonyl or RuO4 too far uphill, by about half of its enthalpy's mean size, so a lack of growth, or etching, may be false even where they agree.", "doubt": "Its outcome depends on steps whose tops weren't found. As the precursor lands, a ligand already lets go of much of its hold on the metal, so its binding includes that, and its first barriers aren't those of the whole molecule. Whether a search finds such a form is partly chance, and can make similar precursors' binding differ by over 2 eV. The precursor's carbon has no sink in the model's main runs, so any that stays shuts the face, and limits the growth by assumption. A lack of deposition by the precursor alone, or a window's upper end, is therefore no sign that it's stable. In the other limit, if its carbon can also become graphite with no barrier, which may be too easy, the precursor alone first goes on depositing at 450 °C in rev-vdW-DF2. Only bare C atoms and chains become graphite, so any other fragments can jam the face, and delay that by over 100 K. PtO2 leaves as fast as its vapour pressure in the model allows at 450 to 500 °C in optB88-vdW. That rate is an upper bound, and the pressure can be several powers of ten off, so any etching, onset or end of growth there is unsure. At 125 °C in optB88-vdW the cycles don't settle, but swing, and their mean is given. Such swings need the model's uniform layer, and may not be real. Up to 400 °C the film is etched as PtO2 in only some functionals (300 to 400 °C in RPBE), so that may be their error. At 300 °C that gas's vapour pressure is about 1e-11 Pa in rev-vdW-DF2, 1e-18 Pa in r²SCAN+rVV10, 1e-12 Pa in optB88-vdW and 1e2 Pa in RPBE. Whether rev-vdW-DF2 has a window rests on which adsorbates are assumed to crowd each other.", "rev-vdW-DF2": {"outcomes": {"50 to 150 °C": "no growth of Pt, with solid C favoured", "175 to 225 °C": "self-limited growth, with solid C favoured", "250 to 625 °C": "self-limited growth", "650 °C": "etching"}, "°C": [100, 150, 200, 250, 300, 350, 400], "Pt in a cycle": [0, 0.067, 1.1, 2.2, 2.4, 2.4, 2.4], "Pt from the precursor alone, with no sink for its carbon": [0, 0.011, 0, 0, 0, 0, 0.013], "Pt from the precursor alone, if its residues can form solids, and its carbon graphite, with no barrier": [0, 0.011, 0.0078, 0, 0, 0, 0], "C left in broken ligands by its first dose": [9.6, 16, 18, 21, 23, 23, 23], "at_150_°C_where_the_cycles_give_no_growth": {"left_on_each_nm2": {"Pt(cyclo[CH2CH2CHCHCH2CHCHCH])*": 1.7, "CCHCHC*": 0.82, "CO*": 0.13, "CH*": 0.11}, "most_limiting_step": "Pt(cyclo[CH2CH2CHCHCH2CHCHCH])* → Pt* + cyclo[CH2CH2CHCHCH2CHCHCH]*, in the dose and purge of O2. Its barrier on the bare face is 1.34 eV. Made ten times faster both ways, it raises the growth a few cycles later from 0.066 to 0.23, the most of 59 tried that pile up no residue. Over the last 20 of 200 more cycles the mean growth is 0.14 with that haste, and 0.065 without. It makes a bare adatom, which real growth may not need."}}, "r²SCAN+rVV10": {"outcomes": {"50 to 225 °C": "no growth of Pt, with solid C favoured", "250 to 325 °C": "self-limited growth, with solid C favoured", "350 to 650 °C": "self-limited growth"}, "°C": [100, 150, 200, 250, 300, 350, 400], "Pt in a cycle": [0, 0, 0.0086, 0.2, 1.3, 2.9, 2.8], "Pt from the precursor alone, with no sink for its carbon": [0, 0.02, 0, 0, 0, 0, 0.0074], "Pt from the precursor alone, if its residues can form solids, and its carbon graphite, with no barrier": [0, 0.027, 0, 0, 0, 0, 0], "still_changing_in_the_last_cycle": "125 °C", "C left in broken ligands by its first dose": [12, 17, 18, 20, 22, 22, 22], "at_225_°C_where_the_cycles_give_no_growth": {"left_on_each_nm2": {"CCHCHC*": 3.9, "CCHCHCHC*": 0.49}, "most_limiting_step": "CCHCHC* + O* → CCHCHCO*, in the dose and purge of O2. Its barrier on the bare face is 2.03 eV. Made ten times faster both ways, it raises the growth a few cycles later from 0.052 to 0.25, the most of 70 tried that pile up no residue. Over the last 20 of 200 more cycles the mean growth is 0.22 with that haste, and 0.052 without."}}, "optB88-vdW": {"outcomes": {"50 to 150 °C": "no growth of Pt, with solid C favoured", "175 to 225 °C": "self-limited growth, with solid C favoured", "250 to 550 °C": "self-limited growth", "575 to 650 °C": "etching"}, "°C": [100, 150, 200, 250, 300, 350, 400], "Pt in a cycle": [0, 0.046, 1.2, 2.8, 3.0, 2.7, 2.7], "Pt from the precursor alone, with no sink for its carbon": [0, 0.007, 0.013, 0, 0, 0, 0], "Pt from the precursor alone, if its residues can form solids, and its carbon graphite, with no barrier": [0, 0.007, 0.022, 0, 0, 0.021, 3.4], "where_the_layer_swings_from_cycle_to_cycle_so_that_the_last_ones'_mean_is_given": "125 °C", "C left in broken ligands by its first dose": [5.8, 14, 17, 21, 24, 24, 24], "at_150_°C_where_the_cycles_give_no_growth": {"left_on_each_nm2": {"Pt(cyclo[CH2CH2CHCHCH2CHCHCH])*": 1.8, "Pt(cod)*": 0.63, "CH*": 0.063}, "most_limiting_step": "Pt(cyclo[CH2CH2CHCHCH2CHCHCH])* → Pt* + cyclo[CH2CH2CHCHCH2CHCHCH]*, in the dose and purge of O2. Its barrier on the bare face is 1.37 eV. Made ten times faster both ways, it raises the growth a few cycles later from 0.046 to 0.35, the most of 68 tried that pile up no residue. Over the last 20 of 200 more cycles the mean growth is 0.35 with that haste, and 0.046 without. It makes a bare adatom, which real growth may not need."}}, "RPBE": {"outcomes": {"50 to 275 °C": "no growth of Pt", "300 to 650 °C": "etching"}, "°C": [100, 150, 200, 250, 300, 350, 400], "Pt in a cycle": [0, 0, 0, -0.036, -0.25, -1.1, -3.1], "Pt from the precursor alone, with no sink for its carbon": [0, 0, 0, 0, 0, 0, 0], "Pt from the precursor alone, if its residues can form solids, and its carbon graphite, with no barrier": [0, 0, 0, 0, 0, 0, 0], "C left in broken ligands by its first dose": [0, 0, 0, 0, 0, 0, 0], "at_275_°C_where_the_cycles_give_no_growth": {"left_on_each_nm2": {"O*": 2.3}}}, "rev-vdW-DF2, if every adsorbate crowds every other": {"50 to 600 °C": "no growth of Pt, with solid C favoured", "625 to 650 °C": "self-limited growth, with solid C favoured"}}, "one_simulated_cycle": {"about": "Cycle 3 of rev-vdW-DF2's simulation at 325 °C, on each nm². Only the largest amounts are given.", "doses": [{"dose": "Pt(CH3)2(cod)", "gases_given_off_less_taken_up": {"H2(g)": 15, "Pt(CH3)2(cod)(g)": -2.4, "C2H2(g)": 0.32, "CH4(g)": 0.12, "cod(g)": 0.084}, "left_after_its_purge": {"CCHCHCCCHCHC*": 2.5, "CCHCHC*": 0.65}}, {"dose": "O2", "gases_given_off_less_taken_up": {"O2(g)": -25, "CO2(g)": 17, "CO(g)": 5.8, "H2O(g)": 5.6, "CH2CO(g)": 0.073, "H2(g)": 0.025, "C2H2(g)": 0.017}, "left_after_its_purge": {"O*": 4.5}}, {"dose": "CH3OH", "gases_given_off_less_taken_up": {"H2(g)": 8800, "CH3OH(g)": -4400, "CO(g)": 4400, "HCHO(g)": 57, "CO2(g)": 2.6, "H2O(g)": 1.9}, "left_after_its_purge": {}}]}, "simulated_window_up_to_400_°C": {"rev-vdW-DF2": "250 to 400 °C", "r²SCAN+rVV10": "350 to 400 °C", "optB88-vdW": "250 to 400 °C", "RPBE": "none", "agreement": "The functionals disagree on whether there is one.", "rev-vdW-DF2, if every adsorbate crowds every other": "none", "rev-vdW-DF2, if the steps whose tops weren't found have no barrier": "none", "what the precursor's own deposition leaves of each window if its carbon can also become graphite with no barrier": {"rev-vdW-DF2": "250 to 400 °C", "r²SCAN+rVV10": "350 to 400 °C", "optB88-vdW": "250 to 375 °C"}, "caveat": "Within rev-vdW-DF2's window, a long dose of the precursor by itself favours solid C. It might go on decomposing on that solid, which the model can't show, so a real window may end far lower.", "solids_within_a_cycle": "At 325 °C rev-vdW-DF2 favours solid C after Pt(CH3)2(cod), by 1.05 eV an atom; and Pt3O4 after O2, by 0.10 eV an atom; and C after CH3OH, by 0.09 eV an atom. The model keeps such atoms on top, for another dose to remove, so a real film may be less pure, or that solid.", "self-limited growth, without the window's other conditions": {"rev-vdW-DF2": "175 to 400 °C", "r²SCAN+rVV10": "250 to 400 °C", "optB88-vdW": "175 to 400 °C", "RPBE": "none"}}}